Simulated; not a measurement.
{"material": "amorphous SiO₂/largely crystalline HfO₂ with an oxide layer of 50% Nb and 50% Tb", "family": "dipole layers between amorphous silica and largely crystalline hafnia", "design": {"dopant": "Nb", "codopant": "Tb", "share": 50}, "added_cations_1e14_per_cm2": {"Nb": 3.63, "Tb": 3.63}, "method": "Learned potentials made this structure. NEP89 quenched the two films, and PET-MAD relaxed them, and then, with every mass set to 25 u, melted the middle of the stack at 5000 K, held it at 3200 K for 4.5 ps, cooled it to 1400 K in 9 ps and then to 100 K, and relaxed it. r²SCAN in our DFT code at 500 eV (PAW, Γ point, dipole correction) then relaxed it for up to 12 steps, towards 0.12 eV/Å. Atoms tagged 0 stayed where the potentials put them, and those tagged 2 moved as one body. The undoped stacks' and crystalline oxides' values were calculated beforehand in our DFT code, with the same PAW files. A threshold shift is the vacuum step of a blank, which is the same stack with a layer of HfO₂, less this stack's. The learned potential is poor for open 4f shells, so it melted Y in place of Tb, and only the DFT relaxation tells the two apart. There Tb is trivalent, with its 4f electrons held in the core, so their levels are left out of the gap.", "check_against_measurements": "This method missed its check: for six elements, differences between mean shifts were 0.32 V off, where 0.25 was allowed and predicting no change gives 0.44. That supports a large change's direction, and not its size. The other quantities are unchecked. No measured shift was compared for Nb. No measured shift was compared for Tb.", "limits": "There is no silicon channel, gate metal or fixed charge, and the layer was put at the interface by hand. The potentials have no explicit long-range electrostatics. PET-MAD's energies favour large dipoles more than r²SCAN's do, so it probably exaggerates differences between layers. The slab's free faces can set its gap. The melt's height is fixed by an assumed volume for each oxide, which the added thickness mostly repeats.", "note": "This is one small glass. Its step scatters from glass to glass by 0.6 to 1.2 V, depending on the layer, so only the mean of many is a prediction. A state's shares are as our DFT code divides it among the atoms, and another division would give other shares.", "caution": "Some of these results are doubtful; see the notes after them.", "zero_of_the_shifts": "The blank only adds HfO₂ to HfO₂, which should shift nothing, yet its vacuum step lies 0.26 ± 0.05 V from that of the stack with no layer, for an unknown cause. So the zero of these shifts is unsure by about that much, and those from the blank were mostly more negative than the measured ones. This layer's mean shift is negative from the blank and positive from the stack with no layer, so the calculation doesn't show which way it moves a threshold.", "threshold_shift_of_all_cells_V": {"mean": -0.138, "standard_error": 0.072, "cells": 128, "mean_from_the_stack_with_no_layer": 0.127}, "r2SCAN": {"vacuum_step_hafnia_less_silica_eV": -0.862, "slab_gap_eV": 3.139, "highest_filled_state_shares": {"Si": 0.0, "O": 0.94, "Hf": 0.04, "Tb": 0.02, "Nb": 0.01}, "lowest_empty_state_shares": {"Si": 0.01, "O": 0.32, "Hf": 0.02, "Tb": 0.0, "Nb": 0.65}, "threshold_shift_V": -1.05, "largest_force_left_eV_per_angstrom": 0.048, "dopants": {"Nb": {"effective_coordination_number": 4.77, "oxygen_bond_angstrom": 1.926, "share_of_its_oxygens_on_Si": 0.32, "share_of_its_oxygens_on_Hf": 0.42}, "Tb": {"effective_coordination_number": 5.61, "oxygen_bond_angstrom": 2.289, "share_of_its_oxygens_on_Si": 0.39, "share_of_its_oxygens_on_Hf": 0.48}}, "Si_O_Si_bridges": 43, "oxygens_on_one_Si": 10, "O_O_bonds": 0}, "structure_from_the_learned_potentials": {"cell_angstrom": [10.5, 10.5, 30.0], "elements": "Si Si O O O O Si Si O Si Si Si O O Si O O O O O Si Si Si O Si Si O O Si Si O Si O O O O O Si Si O O O O O O O O O O O Si O Si O O O Si O O O Si O O O O O O O O Si Si O O O O O O O O Hf Hf O Hf Hf O O Hf O O Hf Hf O O O Hf O O O O O O O Hf O O Hf Hf Hf Hf O O Hf Hf O O O Hf Hf O O O O O O Hf O O Hf Hf O O O O Hf O O Hf O O O Hf O Hf O O O O O O O O O O Tb O O Nb Tb O O O Nb Tb O Tb Nb Nb O", "tags": "010100010111011111010101011000001110111100011011101101011010000110011010122222112222222112211212121211111112222112212221112122121212211111221111111111111111111111111111", "positions_angstrom": [[0.085, 1.847, 6.521], [1.111, 8.227, 9.566], [5.733, 1.923, 9.183], [1.498, 3.945, 11.43], [9.48, 2.924, 5.89], [9.494, 8.159, 6.461], [8.336, 3.964, 6.516], [3.664, 7.114, 13.948], [6.788, 7.422, 6.231], [2.735, 2.937, 11.365], [6.76, 1.846, 10.478], [2.553, 10.397, 11.436], [6.843, 3.628, 5.942], [3.407, 3.008, 12.813], [4.712, 8.479, 11.388], [10.164, 9.852, 17.447], [7.231, 4.998, 13.014], [4.083, 9.979, 11.18], [8.656, 5.58, 6.412], [8.654, 7.115, 13.375], [0.212, 9.227, 6.812], [10.415, 3.663, 11.595], [4.4, 2.756, 8.788], [10.065, 2.204, 12.155], [8.275, 7.118, 6.893], [8.818, 7.529, 9.958], [1.571, 9.357, 10.663], [4.267, 8.167, 5.449], [3.259, 9.254, 6.2], [3.869, 7.798, 8.568], [1.657, 8.867, 6.088], [5.261, 3.991, 6.203], [10.33, 5.76, 17.325], [8.134, 6.412, 10.925], [10.076, 8.52, 14.988], [4.216, 2.88, 5.578], [2.26, 1.409, 10.981], [6.588, 10.089, 12.799], [8.453, 5.832, 12.395], [3.709, 3.336, 10.119], [1.594, 2.156, 5.972], [10.28, 0.24, 6.325], [2.362, 7.375, 8.996], [4.796, 7.864, 9.9], [3.816, 7.612, 12.397], [8.092, 7.309, 8.513], [8.307, 1.701, 9.812], [10.412, 0.705, 14.669], [6.504, 3.002, 11.586], [3.715, 9.208, 7.77], [6.716, 3.473, 13.184], [8.692, 9.041, 10.429], [5.203, 6.975, 6.128], [10.48, 9.172, 12.719], [8.313, 3.641, 8.097], [8.153, 9.773, 13.29], [9.244, 8.571, 13.587], [0.012, 2.103, 8.122], [10.449, 7.194, 9.986], [4.516, 6.73, 7.568], [3.172, 1.799, 6.249], [5.078, 5.465, 5.503], [3.427, 1.845, 7.86], [9.774, 4.91, 12.403], [9.889, 3.762, 10.06], [3.462, 0.288, 5.692], [4.916, 3.97, 7.815], [5.464, 7.478, 18.42], [6.921, 0.527, 11.452], [9.313, 2.744, 8.99], [3.793, 3.92, 14.132], [0.502, 9.185, 8.43], [7.379, 9.132, 16.023], [4.359, 4.211, 22.738], [1.882, 2.456, 24.496], [4.691, 5.961, 24.549], [9.941, 2.454, 24.55], [1.883, 5.958, 24.496], [7.801, 2.499, 13.926], [9.701, 5.635, 19.23], [3.248, 9.458, 23.023], [7.131, 9.46, 24.494], [5.836, 7.707, 24.124], [0.585, 4.203, 24.125], [4.359, 0.709, 22.739], [1.831, 7.709, 22.537], [0.584, 7.704, 24.124], [0.019, 2.164, 17.042], [5.181, 2.167, 17.105], [0.587, 0.704, 24.125], [8.499, 9.457, 23.022], [2.864, 4.52, 18.695], [7.863, 0.64, 18.948], [9.611, 0.705, 22.738], [4.286, 2.633, 18.676], [7.082, 7.704, 22.537], [0.082, 1.032, 19.4], [1.882, 9.456, 24.496], [0.19, 3.789, 19.258], [7.133, 5.96, 24.497], [10.336, 3.73, 15.074], [3.034, 9.406, 20.915], [6.852, 4.233, 20.356], [8.101, 8.097, 18.745], [8.198, 2.473, 20.78], [1.558, 7.743, 20.414], [1.785, 4.261, 20.427], [3.248, 5.96, 23.023], [5.834, 0.707, 24.125], [4.69, 9.457, 24.549], [7.129, 2.456, 24.494], [4.216, 9.289, 18.909], [9.503, 9.59, 19.435], [9.942, 5.955, 24.547], [1.831, 4.207, 22.54], [2.966, 7.572, 18.948], [8.498, 2.454, 23.024], [8.499, 5.955, 23.022], [4.688, 2.461, 24.551], [8.186, 9.433, 20.973], [2.68, 2.442, 20.814], [7.3, 6.598, 16.551], [9.609, 4.203, 22.739], [4.866, 7.506, 14.986], [3.249, 2.46, 23.022], [7.081, 0.706, 22.538], [8.193, 4.192, 18.8], [5.834, 4.208, 24.126], [9.03, 2.329, 18.652], [7.079, 4.209, 22.54], [2.365, 2.035, 17.94], [1.831, 0.71, 22.538], [9.61, 7.706, 22.735], [6.962, 7.722, 20.351], [8.292, 5.986, 20.785], [3.07, 5.889, 20.922], [6.528, 0.768, 20.47], [2.202, 10.062, 18.633], [4.36, 7.709, 22.736], [9.941, 9.455, 24.549], [1.85, 0.546, 20.438], [0.59, 5.901, 20.68], [4.302, 5.98, 19.274], [5.039, 9.628, 17.114], [5.437, 4.398, 18.794], [5.641, 2.596, 20.476], [5.759, 6.069, 20.67], [5.715, 9.304, 20.353], [5.778, 0.255, 13.958], [2.28, 10.34, 13.034], [2.944, 3.638, 15.447], [6.119, 8.686, 12.137], [10.472, 7.729, 19.098], [9.372, 0.231, 11.497], [5.409, 3.564, 14.137], [4.55, 0.736, 19.434], [9.383, 2.229, 15.112], [6.286, 0.75, 16.062], [8.168, 1.992, 16.619], [2.092, 10.328, 15.883], [0.498, 9.493, 20.828], [6.061, 7.914, 16.464], [1.332, 3.986, 16.863], [2.3, 7.923, 14.439], [9.25, 7.687, 16.853], [1.269, 9.553, 14.379], [1.174, 0.588, 17.363], [3.567, 5.518, 13.821]]}, "structure_after_r2SCAN": {"cell_angstrom": [10.5, 10.5, 30.0], "elements": "Si Si O O O O Si Si O Si Si Si O O Si O O O O O Si Si Si O Si Si O O Si Si O Si O O O O O Si Si O O O O O O O O O O O Si O Si O O O Si O O O Si O O O O O O O O Si Si O O O O O O O O Hf Hf O Hf Hf O O Hf O O Hf Hf O O O Hf O O O O O O O Hf O O Hf Hf Hf Hf O O Hf Hf O O O Hf Hf O O O O O O Hf O O Hf Hf O O O O Hf O O Hf O O O Hf O Hf O O O O O O O O O O Tb O O Nb Tb O O O Nb Tb O Tb Nb Nb O", "tags": "010100010111011111010101011000001110111100011011101101011010000110011010122222112222222112211212121211111112222112212221112122121212211111221111111111111111111111111111", "positions_angstrom": [[0.085, 1.847, 6.521], [1.087, 8.195, 9.548], [5.733, 1.923, 9.183], [1.506, 3.895, 11.452], [9.48, 2.924, 5.89], [9.494, 8.159, 6.461], [8.336, 3.964, 6.516], [3.618, 6.879, 13.8], [6.788, 7.422, 6.231], [2.71, 2.852, 11.334], [6.774, 1.798, 10.454], [2.534, 10.344, 11.383], [6.843, 3.628, 5.942], [3.388, 2.774, 12.776], [4.717, 8.42, 11.351], [10.083, 9.447, 17.351], [7.225, 4.895, 12.967], [4.062, 9.911, 11.144], [8.656, 5.58, 6.412], [8.51, 7.028, 13.422], [0.212, 9.227, 6.812], [10.414, 3.665, 11.6], [4.4, 2.756, 8.788], [10.038, 2.217, 12.164], [8.275, 7.118, 6.893], [8.808, 7.524, 9.955], [1.524, 9.31, 10.659], [4.267, 8.167, 5.449], [3.259, 9.254, 6.2], [3.869, 7.798, 8.568], [1.657, 8.867, 6.088], [5.261, 3.991, 6.203], [10.263, 5.336, 17.232], [8.118, 6.415, 10.929], [10.064, 8.346, 14.946], [4.216, 2.88, 5.578], [2.214, 1.342, 10.899], [6.588, 10.024, 12.746], [8.416, 5.782, 12.38], [3.687, 3.309, 10.115], [1.594, 2.156, 5.972], [10.28, 0.24, 6.325], [2.362, 7.375, 8.996], [4.833, 7.837, 9.86], [3.833, 7.49, 12.305], [8.092, 7.309, 8.513], [8.321, 1.684, 9.801], [10.35, 0.478, 14.436], [6.474, 2.946, 11.546], [3.715, 9.208, 7.77], [6.7, 3.378, 13.14], [8.697, 9.042, 10.399], [5.203, 6.975, 6.128], [10.415, 8.932, 12.65], [8.313, 3.641, 8.097], [8.14, 9.705, 13.275], [9.174, 8.456, 13.59], [0.012, 2.103, 8.122], [10.43, 7.155, 9.945], [4.516, 6.73, 7.568], [3.172, 1.799, 6.249], [5.078, 5.465, 5.503], [3.427, 1.845, 7.86], [9.787, 4.934, 12.388], [9.892, 3.761, 10.061], [3.462, 0.288, 5.692], [4.916, 3.97, 7.815], [5.383, 7.008, 18.289], [6.939, 0.478, 11.427], [9.313, 2.744, 8.99], [3.769, 3.749, 14.046], [0.502, 9.185, 8.43], [7.336, 8.696, 15.87], [4.257, 3.742, 22.619], [1.781, 1.987, 24.377], [4.59, 5.492, 24.431], [9.839, 1.984, 24.431], [1.781, 5.489, 24.377], [7.773, 2.37, 13.835], [9.609, 5.191, 19.123], [3.147, 8.989, 22.904], [7.03, 8.99, 24.375], [5.735, 7.238, 24.005], [0.483, 3.734, 24.006], [4.257, 0.24, 22.62], [1.729, 7.239, 22.418], [0.482, 7.235, 24.005], [-0.051, 1.772, 16.909], [5.067, 1.739, 17.011], [0.485, 0.235, 24.006], [8.398, 8.988, 22.904], [2.781, 4.081, 18.605], [7.758, 0.199, 18.794], [9.509, 0.236, 22.619], [4.195, 2.183, 18.595], [6.98, 7.235, 22.418], [-0.0, 0.604, 19.287], [1.781, 8.987, 24.377], [0.097, 3.344, 19.149], [7.031, 5.49, 24.378], [10.309, 3.447, 15.004], [2.937, 8.948, 20.795], [6.757, 3.77, 20.247], [8.005, 7.659, 18.599], [8.123, 2.009, 20.652], [1.465, 7.295, 20.299], [1.693, 3.808, 20.318], [3.146, 5.491, 22.904], [5.732, 0.238, 24.006], [4.589, 8.988, 24.43], [7.027, 1.987, 24.376], [4.14, 8.837, 18.792], [9.409, 9.145, 19.312], [9.84, 5.486, 24.428], [1.73, 3.738, 22.421], [2.877, 7.13, 18.843], [8.396, 1.985, 22.905], [8.397, 5.486, 22.903], [4.587, 1.991, 24.432], [8.083, 8.981, 20.841], [2.597, 1.981, 20.688], [7.251, 6.156, 16.417], [9.507, 3.734, 22.62], [4.805, 7.167, 14.875], [3.147, 1.99, 22.904], [6.979, 0.237, 22.419], [8.101, 3.753, 18.692], [5.732, 3.739, 24.007], [8.946, 1.904, 18.532], [6.977, 3.74, 22.421], [2.28, 1.638, 17.843], [1.73, 0.24, 22.419], [9.508, 7.237, 22.616], [6.88, 7.256, 20.226], [8.204, 5.541, 20.67], [2.982, 5.425, 20.808], [6.444, 0.291, 20.346], [2.144, 9.651, 18.518], [4.258, 7.24, 22.617], [9.839, 8.986, 24.43], [1.755, 0.085, 20.337], [0.504, 5.454, 20.554], [4.22, 5.53, 19.16], [5.02, 9.184, 17.028], [5.348, 3.934, 18.709], [5.571, 2.126, 20.383], [5.669, 5.615, 20.56], [5.62, 8.824, 20.239], [5.746, 0.127, 13.915], [2.233, 10.233, 12.968], [2.956, 3.5, 15.386], [6.127, 8.626, 12.082], [10.378, 7.291, 18.979], [9.43, 0.186, 11.549], [5.388, 3.48, 14.072], [4.495, 0.275, 19.322], [9.331, 1.967, 14.988], [6.28, 0.343, 16.047], [8.111, 1.646, 16.499], [1.996, 10.044, 15.785], [0.404, 9.043, 20.696], [6.024, 7.482, 16.351], [1.286, 3.621, 16.779], [2.254, 7.68, 14.288], [9.206, 7.254, 16.709], [1.245, 9.304, 14.246], [1.071, 0.207, 17.298], [3.468, 5.3, 13.596]]}, "notes_on_the_results": {"known_limit": "Where our DFT code holds a lanthanide's 4f shell in the core, it uses pslibrary's PAW files with an added f projector. That projector was set by agreement with VASP, so a repeat in VASP isn't wholly independent. "}, "run_times": ["melt and quench of 2 cells with the learned potential PET-MAD, 64 runs (168 atoms): 2,110 to 5,756 s each on 4 vCPUs (AMD EPYC, Intel Xeon).", "r²SCAN relaxation in our DFT code, 128 runs (168 atoms): 141 to 1,227 s each on 16 vCPUs (AMD EPYC, Intel Xeon).", "HSE06 single point in our DFT code, 4 runs (168 atoms): 643 to 1,823 s each on 16 vCPUs (AMD EPYC, Intel Xeon)."]}